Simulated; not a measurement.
{"formula": "YBe3As3", "space_group": "R-3", "property": "orbital make-up of the electronic states", "method": {"name": "r²SCAN, with Löwdin's projections of the states", "program": "our DFT code", "known_error": "In our tests on 61 crystals, our DFT code and VASP agreed within 0.05 eV on a centre and 1 point on a share nine times in ten, but another choice of orbitals often changes a share by 10 to 60% of itself, and typically moves a centre by 0.1 eV, or by 0.3 for an early metal's d and 0.7 for a metal's p."}, "notes": ["Our DFT code projects the states on free atoms' orbitals, made orthogonal by Löwdin's method, and our own script averages over energy, so counts and shares are approximate.", "A shell's centre is the mean energy of the middle 80% of its filled states, over all its element's atoms, and its marks are the means around their 10% and 90% points. Its count includes its share of the bonds, so a formally empty shell has one too.", "Energies are from the valence-band top, and states are counted down to −17 eV. A shell may have gaps between its marks, so its centre is a mean and needn't be a level. Weight in a distant band can pull a mark far out, and the centre too.", "The shares of the highest filled and the lowest empty state are means over any states that are degenerate with them. Those within 0.3 eV can differ, since a flatter band nearby can outweigh that state.", "The rest of the states lies in shells that aren't named, such as most elements' outer s, or in no orbital, as between the atoms. Most metals' empty p shells aren't projected on, so their neighbours' counts and shares take in part of that weight.", "The d shell of Y is wide enough to take in part of the neighbours' states, so its weight in the filled states can be too high."], "caution": "The crystal's structure or ground state is in some doubt; see the notes after the results.", "values": {"filled_shells": {"Y 4d": {"electrons_per_atom": 1.9, "centre_eV": null, "lower_mark_eV": null, "upper_mark_eV": -1.5}, "As 4s": {"electrons_per_atom": 1.3, "centre_eV": -11.37, "lower_mark_eV": -12.4, "upper_mark_eV": -7.5}, "As 4p": {"electrons_per_atom": 3.7, "centre_eV": -3.28, "lower_mark_eV": -5.5, "upper_mark_eV": -1.3}}, "shares_within_0.3_eV_of_the_valence_band_top_percent": {"As 4p": 86, "Y 4d": 4, "the rest": 10}, "shares_within_0.3_eV_of_the_conduction_band_bottom_percent": {"Y 4d": 62, "As 4p": 11, "As 4s": 2, "the rest": 24}, "shares_of_the_highest_filled_state_percent": {"As 4p": 91, "the rest": 9}, "shares_of_the_lowest_empty_state_percent": {"Y 4d": 69, "As 4p": 7, "the rest": 23}}, "structure": {"cell": {"a": 6.623, "c": 19.808}, "sites": [["Y", "6c", 0, 0, 0.1663], ["Be", "18f", 0.0007, 0.3302, 0.9581], ["As", "18f", 0.0009, 0.3292, 0.409]], "relaxed_in": "r²SCAN", "starting_structure": "a calculated one from the Alexandria database"}, "ground_state": {"method": "r²SCAN", "program": "our DFT code", "energy_above_hull_meV_per_atom": 0, "magnetic_order": "none"}, "notes_on_the_results": {"notes": ["Part of Y 4d lies far down, among the s bands, which pull its lower mark down to −9.5 eV, and can pull its centre too, which comes out at −3.67 eV, so neither is given as a value.", "The remaining notes are on the crystal's structure and ground state.", "In r²SCAN, a gap as narrow as this crystal's is often half the real one, or less."]}, "run_times": {"this_property": ["Our DFT code, r²SCAN single point with density of states (14 atoms, 6×6×6 k-mesh, 10×10×10 k-mesh for the density of states): 35 s on 16 vCPUs (Intel Xeon)."]}}